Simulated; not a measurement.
{"formula": "GaN", "space_group": "P6_3mc", "property": "point defect", "of": {"defect": "Bi on Ga's site"}, "method": {"name": "HSE06 supercell at one k-point, with the atoms relaxed from where r²SCAN left them after a search in PBEsol, and corrected for its size, with r²SCAN's changes of energy in a larger supercell of 140 atoms", "program": "VASP 6.6.1, with our DFT code for the band gap and the permittivities, and pydefect 0.10.1 for the correction", "known_error": "This sort of defect wasn't checked systematically, but donors' levels deeper than 0.1 eV were 0.3 eV from measured ones on average, and anion vacancies' 0.5 eV; those tests had no larger supercell and no relaxation in the hybrid. This method failed a later check on impurities of many sorts, though it would have passed without the cases in Ge. It missed 11 of 52 measured levels, and we allowed at most a fifth. With each missed one put at a band edge, it was off by 17% of the gap on average, and a guess of mid-gap by 24%. That leaves out 54 more, which it hadn't settled or hadn't been run for. Of the 33 in hosts other than Ge it missed 2, and was off by 9%, against that guess's 24%."}, "notes": ["Charges from +2 to 0 were calculated, in a supercell of 72 atoms whose images lie 9.5 Å apart. There, at one mean-value k-point, away from Γ, VASP relaxed eleven defect structures with PBEsol, and then, with r²SCAN, the best at each charge that the defect held. A relaxation stops, often at its first step in the second functional, once it is predicted to gain under 4 meV more in the first or 8 meV in the second, and that gain is counted. One that runs out of steps may have up to 50 meV left. The size correction (after Kumagai and Oba) uses a static permittivity of 9.6 to 10.6 by axis.", "Only the nearest neighbours are listed, so longer bonds may be left out.", "The remaining notes are on the crystal's structure and ground state.", "The gap in r²SCAN is typically 20 to 30% too narrow, by our tests."], "caution": "Some of these results are doubtful; see the notes after them.", "structure": {"cell": {"a": 3.183, "c": 5.183}, "sites": [["Ga", "2b", "1/3", "2/3", 0], ["N", "2b", "1/3", "2/3", 0.3768]], "relaxed_in": "r²SCAN", "starting_structure": "a calculated one from the Materials Project"}, "values": {"host_band_gap_eV": 3.2, "stable_charges": [2, 1, 0], "further_charges_may_be_stable": true, "transition_levels": [{"charges": "+2/+1", "above_valence_band_eV": 1.37, "below_conduction_band_eV": 1.82}, {"charges": "+1/0", "above_valence_band_eV": 2.03, "below_conduction_band_eV": 1.17}], "capture_of_a_carrier": {"charge_before": 2, "captures": "electron", "zero_phonon_line_eV": 1.82, "relaxation_energy_eV": 0.65, "mean_phonon_energy_meV": 80, "huang_rhys_factor": 8.2, "classical_barrier_to_nonradiative_capture_eV": 0.53, "emission_peak_if_radiative_eV": 1.17, "emission_width_at_300_K_eV": 0.56}}, "ground_state": {"method": "r²SCAN", "program": "our DFT code", "energy_above_hull_meV_per_atom": 0, "magnetic_order": "none"}, "notes_on_the_results": {"notes": ["VASP then relaxed the perfect cell and three of the defect's structures in HSE06, on the same lattice. The perfect cell's atoms hardly moved. The valence-band top is the perfect cell's highest level, moved by r²SCAN's step from its k-point to the true top, and the gap of 3.2 eV is HSE06's by our DFT code.", "With r²SCAN, VASP also relaxed the states that are stable or nearly so in a larger supercell, of 140 atoms whose images lie 12.2 Å apart, and corrected them likewise. That changed their energies by −0.13 eV at +2, −0.12 eV at +1 and −0.18 eV at 0. HSE06 wasn't run in that cell, and its energies at those charges are given the same changes.", "As the Fermi level rises through the gap, the defect's charge goes from +2 to +1, then 0. (+2/+1) lies 1.37 eV above the valence-band top and 1.82 eV below the conduction-band bottom. (+1/0) lies 2.03 eV above the valence-band top and 1.17 eV below the conduction-band bottom. No negative state was found to be stable in the gap.", "Counting from the valence-band top, the study from r²SCAN's energies, in the same gap, has (+2/+1) at 1.22 eV; (+1/0) at 1.96 eV.", "At a charge of +2, it has 4 N at 2.09 Å, where Ga had 4 N at 1.95 Å. At a charge of +1, with one unpaired electron and 84% of the atoms' spin on four N, it has 4 N at 2.16 to 2.20 Å, where Ga had 4 N at 1.95 Å. At a charge of 0, it has 4 N at 2.22 to 2.33 Å, where Ga had 4 N at 1.95 Å.", "The defect's own relaxation in HSE06 gained 0.02 eV at +2, 0.01 eV at +1 and 0.01 eV at 0.", "At a charge of +2 the defect can capture an electron from the conduction-band bottom, which frees 1.82 eV. The atoms then move, by 1.1 amu^½ Å in mass-weighted distance, and give 0.65 eV to phonons, so the emission peaks at 1.17 eV. Of that relaxation, 0.16 eV is the correction for the cell's size, mostly for the ions' polarisation beyond it. The motion and its forces are only those within the cell. By the forces that set off that motion, the phonons' mean energy is 80 meV, and so the Huang–Rhys factor is 8.2. That makes the band 0.54 eV wide at half its height in the cold, and 0.56 eV at 300 K. The two states' parabolas cross 0.53 eV up, which is the classical barrier to capture without light. Any error in HSE06's gap passes into these energies. Stiff modes rule the phonons' mean energy, so the Huang–Rhys factor is a lower bound. In our one test, HSE06 put the emission of C in GaN 0.6 eV too low.", "Spin–orbit coupling is left out, and could move a level in the 6p shell of Bi by half an eV or more, though hardly one in its 6s shell. No run was made at a negative charge, since the search stops where PBEsol shows no level of the defect's own for more electrons, so such a state isn't ruled out.", "HSE06 often makes so wide a gap too narrow, by a few tenths of an eV or, in the widest, by over 2 eV, so levels may lie further from one edge or both than is given, and one just inside the true gap may be missed.", "The functionals r²SCAN, HSE06 and DD-RSH-CAM agree that this defect can turn positive (a donor level), and that it is stable at a charge of +2, +1 and 0. A level counts here however deep it is, and needn't dope the crystal. Further charges may be stable in each. Of the levels that can be compared, (+2/+1) differs most: r²SCAN, HSE06 and DD-RSH-CAM put it 38%, 43% and 51% of the way up their gaps, and differ by 13% of the gap. These results aren't independent: each hybrid starts from r²SCAN's structures and spins and tries no other charge, and r²SCAN takes HSE06's band edges.", "Across a series of dopants on Ga's site in this crystal, r²SCAN, HSE06 and DD-RSH-CAM mostly agree on the trend of the levels that all three give as values. Among 13 dopants, 24 pairs of those levels have the same charges and lie at least 5% of the gap apart in some functional, and all three put 23 of these pairs in the same order. That leaves out any level that one of them doesn't settle, on which they may agree less. On whether a dopant can turn positive, negative, both or neither anywhere in the gap, they agree for 11 of the 13 whose stable charges all three give."]}, "run_times": {"this_property": ["Our DFT code, r²SCAN single point (4 atoms, 245 k-points): 5 s on 4 vCPUs (AMD EPYC).", "Our DFT code, HSE06 single point (4 atoms, 245 k-points): 9 s on 16 vCPUs (AMD EPYC).", "Our DFT code, r²SCAN single point with band energies (4 atoms, 486 k-points, bands at 4 k-points): 3 s on 4 vCPUs (AMD EPYC).", "Our DFT code, r²SCAN DFPT Γ-point phonons, permittivity and Born charges with their ground state (4 atoms, 486 k-points, further k-points of its own for the field's response): 17 s on 4 vCPUs (AMD EPYC).", "pydefect, finite-size charge corrections, 14 runs: 2 to 3 s each on 4 vCPUs, summing to 34 s.", "Its runs, timed or not, include those on the perfect crystal, and the semilocal search for the defect's structures."]}}